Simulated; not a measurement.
{"formula": "SrNiRuP2", "space_group": "I-4m2", "property": "Bader charges", "method": {"name": "r²SCAN, with Bader's analysis of the density", "program": "our DFT code", "known_error": "In our tests on over 100 crystals, our DFT code's and VASP's mean charges of an element differed by 0.01 e in the median, and by about 0.3 e at most, in perchlorates, where our DFT code's match a calculation with all the electrons."}, "notes": ["A Bader charge is not an oxidation state: in a salt it's usually smaller, and in an alloy it also counts how the atoms share the space.", "Our own script averages the atoms' charges, and gives any maximum of the density on a bond between two like atoms of a non-metal or metalloid to those atoms.", "Electrons between the atoms, as in an electride, count as an atom's unless the density has a maximum there."], "caution": "The crystal's structure or ground state is in some doubt; see the notes after the results.", "structure": {"cell": {"a": 3.858, "c": 11.897}, "sites": [["Sr", "2a", 0, 0, 0], ["Ni", "2c", 0, 0.5, 0.25], ["Ru", "2d", 0, 0.5, 0.75], ["P", "4e", 0, 0, 0.3533]], "relaxed_in": "r²SCAN", "starting_structure": "a calculated one from the Alexandria database"}, "values": {"mean_charges_e": {"Sr": 1.43, "Ni": 0.13, "Ru": -0.11, "P": -0.72}, "mean_basin_volumes_Å3": {"Sr": 18.5, "Ni": 12.1, "Ru": 16.9, "P": 20.6}}, "ground_state": {"method": "r²SCAN", "program": "our DFT code", "energy_above_hull_meV_per_atom": 44, "magnetic_order": "ferromagnetic", "kind_of_order_is_decided_in_this_method": false}, "notes_on_the_results": {"notes": ["The remaining notes are on the crystal's structure and ground state.", "The magnetic order is undecided, since the lowest states are too close to rank with confidence. DFT often gives a metal weak moments that the real one lacks, so this one's may not be real."]}, "run_times": {"this_property": ["Our DFT code, r²SCAN single point with Bader charges (5 atoms, 972 k-points, spin-polarised): 59 s on 4 vCPUs (AMD EPYC)."]}}